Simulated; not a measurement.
{"formula": "Mg4ZrN4", "space_group": "P-1", "property": "lattice thermal conductivity", "of": {"temperature_K": 600}, "method": {"name": "the phonons' Boltzmann equation with three-phonon, four-phonon and isotope scattering, and wave-like tunnelling between branches, on forces from r²SCAN", "program": "The DFT code, phono3py 4.13 and FourPhonon 1.3, with our own scripts for the force constants", "known_error": "In our test of r²SCAN near 300 K on 7 crystals with such strongly damped phonons, it was typically a factor of 1.4 from the measured value, and mostly too low."}, "notes": ["The crystal is taken as perfectly ordered, and any mixing of its elements on one kind of site, as in a solid solution, would usually lower the conductivity, and greatly if their masses differ widely.", "The conductivity is a mean over directions, for the perfect lattice as it is at 0 K, whether or not that survives to this temperature.", "The force constants were fitted to the forces in 142 randomly displaced supercells, with Born charges found by perturbation theory with r²SCAN.", "The strongest bonds set the cubic forces' share, which says little of a loosely held atom.", "The carriers' medians are weighted by the heat that each mode carries, and that of the free path needn't be the product of the other two. These medians follow whichever modes still carry the heat, so more scattering can raise them.", "Branches are counted from the lowest at each wavevector.", "The phonons' mesh has 405 wavevectors, and a listed mode's share of the heat is that of all its equivalent wavevectors together. The modes nearest Γ also stand for the longer waves that the mesh misses, so their shares, and those of the lowest frequencies, depend on the mesh. The four-phonon rates are sampled at random, so the lifetime and share of a mode that is scattered mostly that way can be far off.", "Tunnelling between branches is in the conductivity, and is left out of the shares of the heat and of the medians.", "An element's sites are numbered in the order in which the structure lists them.", "Wavevectors q are in the reciprocal axes of the conventional cell.", "The remaining notes are on the crystal's structure and ground state.", "The gap in r²SCAN is typically 20 to 30% too narrow, by our tests."], "caution": "Some of these results are doubtful; see the notes after them.", "values": {"conductivity_W_per_m_K": 3.4, "conductivity_by_axis_W_per_m_K": {"a": 3.3, "b": 3.5, "c": 3.2}, "principal_conductivities_W_per_m_K": [3.1, 3.2, 4.0], "isotopically_pure_conductivity_W_per_m_K": 3.4, "conductivity_in_100_nm_grains_W_per_m_K": 2.8, "conductivity_by_axis_within_one_100_nm_grain_W_per_m_K": {"a": 2.8, "b": 2.9, "c": 2.6}, "frequency_below_which_heat_is_carried_in_100_nm_grains_cm-1": {"50%": 82, "90%": 287}, "percent_of_heat_by_the_lowest_three_branches_in_100_nm_grains": 74, "lattice_thermal_diffusivity_mm2_per_s": 1.1, "isochoric_heat_capacity_MJ_per_m3_K": 2.99, "heat_carriers": {"median_free_path_nm": 23, "median_speed_km_per_s": 4.5, "median_lifetime_ps": 3.9, "percent_of_heat_capacity_that_carries_half_the_heat": 0.41}, "frequency_below_which_heat_is_carried_cm-1": {"50%": 69, "90%": 228}, "percent_of_heat_by_frequency_cm-1": {"0 to 50": 25, "50 to 100": 44, "100 to 150": 14, "150 to 200": 5, "200 to 250": 2, "250 to 300": 2, "300 to 350": 2, "350 to 400": 1, "over 400": 4}, "percent_of_heat_by_branch": {"1": 19, "2": 42, "3": 19, "4": 4, "5": 2, "6": 1, "7 to 54": 12}, "modes_that_carry_the_most_heat": [{"branch": 2, "at": "q = (0, 0, 1/5)", "equivalent_wavevectors": 2, "frequency_cm-1": 38, "speed_km_per_s": 4.6, "lifetime_ps": 30, "percent_of_heat": 4.2}, {"branch": 2, "at": "q = (0, 1/9, 1/5)", "equivalent_wavevectors": 2, "frequency_cm-1": 49, "speed_km_per_s": 5.5, "lifetime_ps": 18, "percent_of_heat": 3.3}, {"branch": 3, "at": "q = (1/9, 0, 0)", "equivalent_wavevectors": 2, "frequency_cm-1": 59, "speed_km_per_s": 8.0, "lifetime_ps": 9.0, "percent_of_heat": 3.2}, {"branch": 2, "at": "q = (0, 1/9, 0)", "equivalent_wavevectors": 2, "frequency_cm-1": 33, "speed_km_per_s": 4.6, "lifetime_ps": 22, "percent_of_heat": 2.6}, {"branch": 2, "at": "q = (1/9, 1/9, 0)", "equivalent_wavevectors": 2, "frequency_cm-1": 40, "speed_km_per_s": 4.8, "lifetime_ps": 18, "percent_of_heat": 2.4}, {"branch": 3, "at": "q = (0, 0, 1/5)", "equivalent_wavevectors": 2, "frequency_cm-1": 66, "speed_km_per_s": 7.6, "lifetime_ps": 5.7, "percent_of_heat": 2.2}, {"branch": 2, "at": "q = (1/9, 0, 1/5)", "equivalent_wavevectors": 2, "frequency_cm-1": 57, "speed_km_per_s": 5.6, "lifetime_ps": 12, "percent_of_heat": 2.0}, {"branch": 3, "at": "q = (0, 1/9, 0)", "equivalent_wavevectors": 2, "frequency_cm-1": 58, "speed_km_per_s": 7.6, "lifetime_ps": 6.0, "percent_of_heat": 1.9}], "heat_capacity_weighted_anharmonic_linewidth_percent_of_frequency": 5.2, "cubic_forces_at_classical_thermal_displacements_percent_of_harmonic": 20, "four_phonon_percent_of_heat_carrying_phonons_scattering": 19, "tunnelling_percent_of_conductivity": 23}, "structure": {"cell": {"a": 5.596, "b": 5.639, "c": 8.385, "alpha": 70.53, "beta": 81.18, "gamma": 67.37}, "sites": [["Mg", "2i", 0.2175, 0.3341, 0.2824], ["Mg", "2i", 0.2402, 0.5535, 0.9287], ["Mg", "2i", 0.2445, 0.9963, 0.0808], ["Mg", "2i", 0.2572, 0.7359, 0.5003], ["Zr", "2i", 0.2306, 0.1092, 0.7172], ["N", "2i", 0.0056, 0.0846, 0.3043], ["N", "2i", 0.0219, 0.3168, 0.8826], ["N", "2i", 0.3465, 0.3388, 0.4947], ["N", "2i", 0.4952, 0.8009, 0.8993]], "relaxed_in": "r²SCAN", "starting_structure": "a calculated one from the Materials Project"}, "ground_state": {"method": "r²SCAN", "program": "dft", "energy_above_hull_meV_per_atom": 115, "magnetic_order": "none"}, "notes_on_the_results": {"notes": ["The direction of the lowest principal value lies 46° from the normal to a and b.", "The conductivity would be 21% higher without four-phonon scattering, and unchanged in the relaxation-time approximation.", "Our own correction for the longest sound waves, which phono3py's mesh samples poorly, gives 14% of the conductivity.", "The grains' walls are taken to scatter every phonon. The conductivity in grains includes 0.79 W/(m K) of tunnelling, which was calculated again with the walls' scattering added to the modes' widths. The values by axis within one grain include tunnelling.", "Tunnelling isn't calculated again for the mean values without four-phonon scattering and with one isotope of each element, but is held at 0.79 W/(m K).", "By the fitted force constants, the lowest optical mode at Γ is 118 cm⁻¹, with 56% of its kinetic energy on Mg (26% on Mg4 and 15% on Mg2) and 43% on N (19% on N3 and 10% on N1); and the lowest mode of the waves that double the cell, at q = (0, 0, 1/2), is 48 cm⁻¹, with 47% of its kinetic energy on Zr, 37% on Mg (14% on Mg2 and 13% on Mg3) and 17% on N. A mode can be low because its atoms are heavy, so these shares needn't show which atom is held most loosely.", "At 600 K its phonons are strongly damped. Heat then also shifts their frequencies, which is left out, and can change the value by a third or more.", "A separate calculation of its harmonic spectrum, by frozen waves, found no imaginary mode at its own wavevectors."]}, "run_times": {"this_property": ["Drawing of randomly displaced supercells: 3 s on 4 vCPUs (AMD EPYC).", "r²SCAN single point, 131 runs: from 11 s (54 atoms, 2×2×2 k-mesh) to 3.1 min (90 atoms, 6 k-points) on 4 vCPUs, summing to 84 min.", "r²SCAN single point, 15 runs: from 5 s (54 atoms, 2×2×2 k-mesh) to 16 s (90 atoms, 2×2×2 k-mesh) on 16 vCPUs, summing to 2.3 min.", "r²SCAN DFPT permittivity and Born charges with their ground state (18 atoms, 75 k-points, further k-points of its own for the field's response): 48 s on 16 vCPUs (AMD EPYC).", "phono3py and FourPhonon, phonon Boltzmann transport with three-phonon scattering and randomly sampled four-phonon processes, after a fit of force constants to given forces (18 atoms, 405 three-phonon q-points): 13 min on 16 vCPUs (AMD EPYC).", "Together these used 9.8 vCPU-hours."]}}